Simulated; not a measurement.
{"formula": "CuNb2O6", "space_group": "Pbcn", "property": "orbital make-up of the electronic states", "method": {"name": "r²SCAN, with Löwdin's projections of the states", "program": "our DFT code", "known_error": "In our tests on 61 crystals, our DFT code and VASP agreed within 0.05 eV on a centre and 1 point on a share nine times in ten, but another choice of orbitals often changes a share by 10 to 60% of itself, and typically moves a centre by 0.1 eV, or by 0.3 for an early metal's d and 0.7 for a metal's p."}, "notes": ["Our DFT code projects the states on free atoms' orbitals, made orthogonal by Löwdin's method, and our own script averages over energy, so counts and shares are approximate.", "A shell's centre is the mean energy of the middle 80% of its filled states, over all its element's atoms, and its marks are the means around their 10% and 90% points. Its count includes its share of the bonds, so a formally empty shell has one too.", "What a shell has below the lowest energy that is counted, as in the 2s bands of N, O and F, is left out, so its count can be short.", "Energies are from the valence-band top, and states are counted down to −12 eV. A shell may have gaps between its marks, so its centre is a mean and needn't be a level. Weight in a distant band can pull a mark far out, and the centre too.", "The shares of the highest filled and the lowest empty state are means over any states that are degenerate with them. Those within 0.3 eV can differ, since a flatter band nearby can outweigh that state.", "The rest of the states lies in shells that aren't named, such as most elements' outer s, or in no orbital, as between the atoms. Most metals' empty p shells aren't projected on, so their neighbours' counts and shares take in part of that weight.", "The remaining notes are on the crystal's structure and ground state.", "r²SCAN can choose the wrong magnetic order, or give one to a crystal that really has none."], "caution": "The crystal's structure or ground state is in some doubt; see the notes after the results.", "values": {"filled_shells": {"Cu 3d": {"electrons_per_atom": 9.2, "centre_eV": -1.91, "lower_mark_eV": -4.6, "upper_mark_eV": -0.4}, "Nb 4d": {"electrons_per_atom": 2.5, "centre_eV": -4.27, "lower_mark_eV": -5.8, "upper_mark_eV": -1.7}, "O 2p": {"electrons_per_atom": 4.9, "centre_eV": -3.15, "lower_mark_eV": -5.5, "upper_mark_eV": -1.1}}, "shares_within_0.3_eV_of_the_valence_band_top_percent": {"Cu 3d": 62, "O 2p": 30, "Nb 4d": 5, "the rest": 4}, "shares_within_0.3_eV_of_the_conduction_band_bottom_percent": {"Cu 3d": 59, "O 2p": 21, "Nb 4d": 13, "the rest": 6}, "shares_of_the_highest_filled_state_percent": {"Cu 3d": 63, "O 2p": 30, "Nb 4d": 3, "the rest": 4}, "shares_of_the_lowest_empty_state_percent": {"Cu 3d": 60, "Nb 4d": 17, "O 2p": 16, "the rest": 8}}, "structure": {"cell": {"a": 14.133, "b": 5.605, "c": 5.138}, "sites": [["Cu", "4c", 0, 0.1694, 0.25], ["Nb", "8d", 0.1594, 0.3151, 0.7106], ["O", "8d", 0.0843, 0.09, 0.8449], ["O", "8d", 0.0919, 0.399, 0.3918], ["O", "8d", 0.2408, 0.3687, 0.0366]], "relaxed_in": "r²SCAN", "starting_structure": "a measured one from the Crystallography Open Database"}, "ground_state": {"method": "r²SCAN", "program": "our DFT code", "energy_above_hull_meV_per_atom": 6, "magnetic_order": "antiferromagnetic"}, "notes_on_the_results": {"notes": ["The remaining notes are on the crystal's structure and ground state.", "Without a U, the gap in r²SCAN of a compound with moments on an open d shell can be several times too narrow."]}, "run_times": {"this_property": ["Our DFT code, r²SCAN single point with density of states (36 atoms, 75 k-points, 440-point k-mesh for the density of states, spin-polarised): 3.4 min on 16 vCPUs (AMD EPYC)."]}}